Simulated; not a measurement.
{"material": "amorphous Hf₈₉Al₁₁ oxynitride with 7% N", "nominal_atomic_percent": {"Al": 3.82, "Hf": 30.91, "N": 4.57, "O": 60.7}, "how_its_cells_were_made": "The learned potential PET-MAD-S 1.6 cooled 6 melts of about 99 atoms (starting temperature 4400 to 4500 K) at 96 to 290 K/ps, with its pressure corrected to DFT's, to 45% of their starting temperature, and then to 300 K in a few ps. VASP, in r²SCAN+rVV10 without spin, then relaxed each glass's atoms and volume at 0 K. Springs kept the hot anions from pairing. So fast a quench leaves more disorder than a real glass has, and the composition may really crystallise or unmix.", "cell": "Number 2 of 6. One cell's values scatter about the glass's.", "atoms_in_the_cell": {"Al": 3, "Hf": 31, "N": 5, "O": 59}, "structure": {"method": "A learned potential's quench, last relaxed in r²SCAN+rVV10 by our DFT code.", "cubic_cell_side_angstrom": 10.618, "positions_angstrom": {"Al": [[4.83, 10.3, 7.64], [6.09, 6.1, 5.32], [9.09, 8.99, 5.54]], "Hf": [[1.94, 3.03, 5.45], [9.79, 9.22, 2.63], [9.03, 3.36, 0.04], [4.56, 1.4, 4.65], [9.94, 3.65, 2.84], [8.34, 6.41, 3.29], [7.4, 8.97, 8.47], [0.26, 6.48, 5.57], [5.06, 2.14, 10.25], [0.8, 6.21, 1.2], [1.75, 9.6, 5.66], [3.26, 6.16, 4.11], [5.82, 4.23, 2.89], [5.08, 3.97, 7.31], [5.49, 8.99, 4.45], [7.7, 1.2, 2.87], [2.06, 5.11, 8.61], [10.62, 2.52, 8.01], [3.76, 7.54, 7.3], [4.27, 5.19, 0.35], [2.53, 0.31, 10.18], [9.22, 5.56, 8.43], [10.14, 0.3, 10.43], [0.35, 8.18, 8.64], [7.58, 1.8, 7.85], [5.58, 9.56, 1.27], [7.39, 6.76, 0.26], [10.02, 1.23, 5.04], [1.85, 2.29, 1.98], [2.39, 9.17, 2.35], [8.46, 3.98, 5.7]], "N": [[8.69, 2.5, 4.19], [0.06, 8.67, 6.54], [8.9, 10.35, 4.23], [1.43, 0.3, 1.41], [8.91, 1.74, 9.53]], "O": [[8.72, 3.68, 7.75], [8.07, 3.02, 1.81], [4.1, 5.25, 2.37], [9.55, 5.43, 1.69], [5.94, 2.23, 3.47], [3.5, 10.18, 4.13], [1.36, 1.0, 5.93], [3.21, 9.55, 7.05], [2.21, 7.5, 5.47], [8.39, 7.88, 1.87], [9.64, 7.74, 4.27], [0.66, 2.33, 3.75], [0.02, 4.12, 9.38], [0.54, 8.31, 1.45], [10.5, 3.25, 6.0], [7.23, 4.94, 4.35], [3.11, 2.39, 3.66], [10.43, 6.7, 9.93], [9.29, 1.16, 6.92], [2.3, 7.32, 8.6], [4.66, 7.31, 5.4], [1.2, 9.54, 9.69], [8.03, 7.12, 8.86], [9.31, 9.49, 9.2], [10.52, 2.49, 1.13], [5.45, 3.64, 0.93], [6.85, 5.75, 1.99], [9.81, 5.16, 4.23], [6.78, 8.76, 10.56], [8.98, 5.93, 6.4], [3.68, 9.59, 0.67], [4.58, 8.34, 2.75], [5.99, 0.84, 0.81], [3.19, 2.14, 0.47], [0.51, 6.01, 7.52], [3.98, 4.07, 9.23], [6.5, 0.21, 8.3], [4.11, 0.75, 8.94], [3.94, 2.61, 6.13], [5.36, 10.57, 5.88], [6.73, 2.84, 6.28], [2.15, 7.05, 2.66], [1.25, 4.36, 2.15], [6.34, 10.22, 3.1], [8.02, 4.97, 10.05], [6.29, 5.48, 6.94], [1.81, 3.4, 7.52], [1.81, 5.02, 4.93], [2.31, 5.61, 10.6], [6.16, 2.95, 8.78], [0.97, 1.34, 9.29], [0.96, 9.58, 3.78], [3.56, 5.49, 7.22], [5.47, 6.54, 10.39], [7.7, 8.9, 6.54], [8.96, 0.11, 1.52], [6.89, 7.45, 4.37], [4.84, 4.91, 4.66], [5.31, 8.57, 8.05]]}}, "density": {"method": "The volume that VASP's r²SCAN+rVV10 gave after the learned potential's quench.", "known_error": "It was 4% from the measured density (root mean square) in 45 oxide glasses and dense films.", "g_per_cm3": 9.19}, "thermal_conductivity": {"method": "Calculated by the harmonic theory of Allen and Feldman, in r²SCAN+rVV10 without spin, by our plane-wave PAW DFT code. That relaxed the cell's atoms again at its volume, to 0.003 eV/Å, and found its force constants by perturbation theory, at 500 eV and Γ. They were interpolated to 4×4×4 wavevectors, with the long-ranged forces of the Born charges. A mode's diffusivity sums its couplings to the others by the heat flux, and we gave that sum's delta function a Gaussian's standard deviation of 1.2 meV, which is four spacings of the lower half of the modes. The modes have Bose–Einstein statistics, and the structure is frozen at every temperature. Anharmonicity, the long free paths of sound waves, any electrons' heat and a film's interfaces are left out.", "known_error": "It usually reads low, and it failed its check on films. For about 55 bulk oxide glasses at room temperature, it gave a median 0.8 of the measured value, and 0.65 to 1.1 for eight in ten. About a quarter of those were measured as diffusivities, which we multiplied by our own heat capacities. For 19 oxide and nitride films the median was 0.8 too, but that range was 0.5 to 1.6, and it predicted the changes between one laboratory's films no better than assuming none. In–Zn and In–Ga–Zn oxides read 0.45 to 0.75, and no oxide of Hf or Zr could be checked. Other temperatures are nearly unchecked, and the cold values can be much lower still, as Si₃N₄'s was at 100 K.", "at_300_k_w_per_m_k": 0.798, "along_x_y_and_z_at_300_k_w_per_m_k": [0.802, 0.801, 0.791], "by_temperature_w_per_m_k": {"100 K": 0.384, "150 K": 0.534, "200 K": 0.65, "250 K": 0.736, "300 K": 0.798, "400 K": 0.876, "500 K": 0.92, "600 K": 0.946}}, "dielectric_response": {"method": "Perturbation theory in r²SCAN+rVV10 by our DFT code, on a shifted 2×2×2 mesh, with the ions' part from the harmonic modes at Γ. One soft mode can dominate that part in a cell.", "known_error": "These weren't themselves checked against measurements. In 356 oxide cells both constants were a median 2% above those of a method in VASP, whose static constant erred by about 25% against measured oxides. That one was 1.6 to 1.8 times too high for five of nine films with much La or Zr, and only 0.4 to 0.6 of the four highest measured constants, those of Nb₂O₅, SrTa₂O₆, LaLuO₃ and a bismuth borate.", "electronic_dielectric_constant": 4.52, "static_dielectric_constant": 18.6, "mean_born_charges_e": {"Al": 3.03, "Hf": 4.93, "N": -2.95, "O": -2.5}}, "notes_on_the_results": {"remarks": ["1 of the 6 melts showed Bragg peaks at first, and ended amorphous only when cooled again, faster."]}, "run_times": ["r²SCAN+rVV10 relaxation, perturbation theory with a field and Allen–Feldman sums in our DFT code (98 atoms): 928 s on 16 vCPUs (AMD EPYC)."]}